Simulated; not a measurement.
{"series": "CCHCHCO* → CCCHCO* + H*, on the clean faces of conductors", "what_changes": "the face", "about": "These values are gathered from the members' own records, and the series may have further members that aren't given here. A pair of members is compared in the methods that have both. The methods disagree on it if two put it in opposite orders, each by more than any stated margin, and it's otherwise too close to tell if one is within that margin. Signs are counted likewise. A percentage is null where the mean size is within the margin. Agreement between methods doesn't show that they're right.", "quantities": [{"quantity": "the reaction's energy, in eV", "methods_and_checks": ["Plane-wave PAW DFT. rev-vdW-DF2 made the structures and vibrations, from starts that learned potentials proposed, and r²SCAN+rVV10, optB88-vdW and RPBE are single points on those structures. optB88-vdW is close kin to rev-vdW-DF2, so their agreement shows little, and RPBE has no dispersion, so it binds large fragments too weakly. A star marks what is adsorbed. Each fragment is alone in its cell on a clean face, where a film that grows is crowded and rough. Energies are electronic, with no zero-point energy unless they say so. Against 9 binding energies of H, O and small molecules on Ru, Rh and Ir, derived from measurements, the mean absolute error was 0.33 eV (29% of the mean size) in rev-vdW-DF2, 0.49 (43%) in r²SCAN+rVV10, 0.33 (29%) in optB88-vdW and 0.29 (25%) in RPBE. In rev-vdW-DF2, all of them were too strong. RPBE's error is mostly that of NH₃ and two alkanes, which it binds too weakly or not at all. In rev-vdW-DF2, 7 differences between them of over 0.2 eV (0.61 on average) were 25% off, and 100% had the right sign. So rev-vdW-DF2 missed our pass mark (0.2 eV and 25%, with differences under 50% off and 85% right in sign). Trends between faces are barely tested. No measured case had a halogen, a precursor or a large ligand, or was on Mo or a compound."], "members": [{"member": "Mo(110)", "rev-vdW-DF2": 0.06, "r²SCAN+rVV10": 0.01, "optB88-vdW": 0.13, "RPBE": 0.1}, {"member": "W(110)", "rev-vdW-DF2": 0.02, "r²SCAN+rVV10": -0.04, "optB88-vdW": 0.11, "RPBE": -0.01}], "agreement": {"margin": 0.05, "all methods but RPBE": {"on_each_member's_sign": {"agree": 0, "disagree": 0, "too_close_to_tell": 2}, "on_each_pair's_order": {"agree": 0, "disagree": 0, "too_close_to_tell": 1}}, "all methods": {"on_each_member's_sign": {"agree": 0, "disagree": 0, "too_close_to_tell": 2}, "on_each_pair's_order": {"agree": 0, "disagree": 0, "too_close_to_tell": 1}}, "r²SCAN+rVV10 against rev-vdW-DF2": {"on_each_member's_sign": {"agree": 0, "disagree": 0, "too_close_to_tell": 2}, "on_each_pair's_order": {"agree": 0, "disagree": 0, "too_close_to_tell": 1}, "mean_difference": -0.055, "mean_absolute_difference_as_percent_of_the_mean_size": null, "mean_absolute_difference_in_changes_between_members_as_percent_of_their_mean_size": null}, "optB88-vdW against rev-vdW-DF2": {"on_each_member's_sign": {"agree": 1, "disagree": 0, "too_close_to_tell": 1}, "on_each_pair's_order": {"agree": 0, "disagree": 0, "too_close_to_tell": 1}, "mean_difference": 0.08, "mean_absolute_difference_as_percent_of_the_mean_size": null, "mean_absolute_difference_in_changes_between_members_as_percent_of_their_mean_size": null}, "RPBE against rev-vdW-DF2": {"on_each_member's_sign": {"agree": 1, "disagree": 0, "too_close_to_tell": 1}, "on_each_pair's_order": {"agree": 0, "disagree": 0, "too_close_to_tell": 1}, "mean_difference": 0.005, "mean_absolute_difference_as_percent_of_the_mean_size": null, "mean_absolute_difference_in_changes_between_members_as_percent_of_their_mean_size": null}}}, {"quantity": "the barrier, as the rise from the reactants to the highest of them, the top and the products, in eV", "methods_and_checks": ["Plane-wave PAW DFT. rev-vdW-DF2 made the structures and vibrations, from starts that learned potentials proposed, and r²SCAN+rVV10, optB88-vdW and RPBE are single points on those structures. optB88-vdW is close kin to rev-vdW-DF2, so their agreement shows little, and RPBE has no dispersion, so it binds large fragments too weakly. A star marks what is adsorbed. Each fragment is alone in its cell on a clean face, where a film that grows is crowded and rough. Energies are electronic, with no zero-point energy unless they say so. Against 15 barriers of small molecules on Ru, Rh, Ir and NiAl, derived from measurements (three are those of functionals that match molecular beams, one of them RPBE), the mean absolute error was 0.41 eV (46% of the mean size) in rev-vdW-DF2, 0.50 (55%) in r²SCAN+rVV10, 0.35 (39%) in optB88-vdW and 0.16 (18%) in RPBE. On average rev-vdW-DF2 put the 7 from the gas 0.56 eV (77%) too low, the 5 splittings on the surface 0.29 eV (31%) too low and the 3 recombinations 0.28 eV (22%) too high. In rev-vdW-DF2, 29 differences between them of over 0.2 eV (0.87 on average) were 58% off, and 86% had the right sign. So rev-vdW-DF2 missed our pass mark (0.2 eV and 25%, with differences under 50% off and 85% right in sign). RPBE met it. Trends between faces are barely tested. No measured case had a halogen, a precursor or a large ligand, or was on Mo or a silicide."], "members": [{"member": "Mo(110)", "rev-vdW-DF2": 1.09, "r²SCAN+rVV10": 1.12, "optB88-vdW": 1.18, "RPBE": 1.17}, {"member": "W(110)", "rev-vdW-DF2": 1.19, "r²SCAN+rVV10": 1.24, "optB88-vdW": 1.26, "RPBE": 1.16}], "agreement": {"margin": 0.05, "all methods but RPBE": {"on_each_member's_sign": {"agree": 2, "disagree": 0}, "on_each_pair's_order": {"agree": 1, "disagree": 0}}, "all methods": {"on_each_member's_sign": {"agree": 2, "disagree": 0}, "on_each_pair's_order": {"agree": 0, "disagree": 0, "too_close_to_tell": 1}}, "r²SCAN+rVV10 against rev-vdW-DF2": {"on_each_member's_sign": {"agree": 2, "disagree": 0}, "on_each_pair's_order": {"agree": 1, "disagree": 0}, "mean_difference": 0.04, "mean_absolute_difference_as_percent_of_the_mean_size": 3.5, "mean_absolute_difference_in_changes_between_members_as_percent_of_their_mean_size": 20.0}, "optB88-vdW against rev-vdW-DF2": {"on_each_member's_sign": {"agree": 2, "disagree": 0}, "on_each_pair's_order": {"agree": 1, "disagree": 0}, "mean_difference": 0.08, "mean_absolute_difference_as_percent_of_the_mean_size": 7.0, "mean_absolute_difference_in_changes_between_members_as_percent_of_their_mean_size": 20.0}, "RPBE against rev-vdW-DF2": {"on_each_member's_sign": {"agree": 2, "disagree": 0}, "on_each_pair's_order": {"agree": 0, "disagree": 0, "too_close_to_tell": 1}, "mean_difference": 0.025, "mean_absolute_difference_as_percent_of_the_mean_size": 4.8, "mean_absolute_difference_in_changes_between_members_as_percent_of_their_mean_size": 110.0}}}]}